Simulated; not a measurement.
{"formula": "Mg7Au", "space_group": "Fm-3m", "property": "Mössbauer parameters", "of": {"nucleus": "197Au"}, "method": {"name": "r²SCAN", "program": "dft", "known_error": "In our tests on ten salts, and no alloy, its splittings missed the measured ones by 0.4 mm/s on average, and by as much where they were small."}, "notes": ["The parameters are for atoms at rest. They are calculated with harder PAW data than usual. Velocities are for the γ ray of 77.3 keV.", "The line was fitted to shifts from −1.47 to +2.45 mm/s, so one outside that range may be further off.", "The values leave out spin–orbit coupling."], "structure": {"cell": {"a": 8.716}, "sites": [["Mg", "4a", 0, 0, 0], ["Mg", "24d", 0, 0.25, 0.25], ["Au", "4b", 0.5, 0.5, 0.5]], "relaxed_in": "r²SCAN", "starting_structure": "a calculated one from the Alexandria database"}, "values": {"sites": {"Au": {"isomer_shift_mm_per_s": null, "quadrupole_splitting_mm_per_s": 0}}}, "ground_state": {"method": "r²SCAN", "program": "dft", "energy_above_hull_meV_per_atom": 103, "magnetic_order": "none"}, "notes_on_the_results": {"notes": ["At Au the isomer shift comes out as +4.14 mm/s.", "By Löwdin's projections, Au's d orbitals hold 9.83 electrons. These counts move charge from anions to cations, so they compare only between sites with like neighbours, and to about 0.03 electron.", "The isomer shift is against a source in Pt, from the density at the nucleus by a straight line that is fitted to the measured shifts of 12 sites. It misses those by nearly a fifth of their range, so the shift isn't given as a value."]}, "run_times": {"this_property": ["r²SCAN single point with electric field gradients, 2 runs (8 atoms, 800 eV cutoff): 23 s (11×11×11 k-mesh) and 31 s (13×13×13 k-mesh) on 4 vCPUs.", "r²SCAN single point (8 atoms, 8×8×8 k-mesh): 8 s on 4 vCPUs (AMD EPYC).", "Together these used 4.1 vCPU-minutes."]}}